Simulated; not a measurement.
{"formula": "Li2GeO3", "space_group": "Cmc2_1", "property": "a first look at the phonon spectrum and its stability", "method": {"name": "harmonic phonons in a learned potential, starting from the crystal as relaxed in r²SCAN", "program": "the learned potential PET-OMAD", "settings": {"potential": "PET-OMAD"}, "run_in": "PET-OMAD", "by_quantity": ["standard entropy: PET-OMAD, harmonic, on a structure that the potential relaxed and DFT didn't, at 298 K", "heat capacity: PET-OMAD, harmonic, at constant volume, on a structure that the potential relaxed and DFT didn't, at 298 K", "highest phonon at Γ without LO–TO splitting: PET-OMAD, harmonic, on a structure that the potential relaxed and DFT didn't"], "in_general": "The potential, and not DFT, relaxes the crystal. Force constants come from moving each atom in a supercell. A potential has no electric fields or spins, so the LO–TO splitting is missing. In PET-MAD, 14 of 217 non-magnetic crystals known at room temperature have imaginary modes, and nine in ten of the stable ones' entropies lie within 8% of measured ones (CRC Handbook; Robie and Hemingway, 1995). The potential gives the forces, and no DFT is run. Our own scripts relax the crystal, and find the force constants and frequencies at the calculated wavevectors. phonopy interpolates, and the scripts sum over its modes."}, "notes": ["Dispersion: every mode's frequency in cm⁻¹ along three lines from Γ, in the reciprocal axes of the conventional cell, up to the wave that doubles the primitive cell. A point with * is interpolated."], "caution": "Some of these results are doubtful; see the notes after them.", "structure": {"cell": {"a": 9.583, "b": 5.449, "c": 4.852}, "sites": [["Li", "8b", 0.1755, 0.158, 0], ["Ge", "4a", 0, 0.3209, 0.4912], ["O", "4a", 0, 0.3654, 0.862], ["O", "8b", 0.1532, 0.1814, 0.3973]], "relaxed_in": "r²SCAN", "starting_structure": "a measured one from the Crystallography Open Database"}, "values": {"has_no_imaginary_phonon_by_a_learned_potential": true, "lowest_optical_phonon_at_Γ_(negative_if_imaginary)_by_a_learned_potential_in_cm⁻¹": 146, "highest_phonon_at_Γ_without_the_LO_shift_by_a_learned_potential_in_cm⁻¹": 781, "lowest_phonon_among_the_waves_that_double_the_cell_(negative_if_imaginary)_by_a_learned_potential_in_cm⁻¹": 93, "most_imaginary_phonon_(negative_or_0_if_there_is_none)_by_a_learned_potential_in_cm⁻¹": 0, "top_of_the_phonon_spectrum_by_a_learned_potential_in_cm⁻¹": 847, "mean_phonon_frequency_by_a_learned_potential_in_cm⁻¹": 404, "ratio_of_the_lowest_phonon_gap's_upper_edge_to_its_lower_(1_if_there_is_no_gap)_by_a_learned_potential": 1.09, "zero-point_energy_by_a_learned_potential_in_meV_per_atom": 75.1, "vibrational_entropy_at_298_K_by_a_learned_potential_in_J/(K·mol_of_atoms)": 16.3, "harmonic_heat_capacity_at_298_K_by_a_learned_potential_in_J/(K·mol_of_atoms)": 18.0}, "notes_on_the_results": {"notes": ["Harmonic phonons in the learned potential PET-OMAD, which learned PBEsol, from moving each atom in a supercell at least 10 Å across. The potential itself relaxed the crystal, to 10.60 Å³ per atom, and every value here is for that structure, which DFT didn't relax. The potential has no electric fields, so a polar insulator's LO–TO splitting is missing, and the top of its spectrum may be too low.", "Stability: no mode is imaginary at the wavevectors that were calculated. Between them the interpolation dips to 5i cm⁻¹ in a few modes, which is probably its own error.", "At Γ the optical modes are at 146, 162, 231, 241, 242, 255, 275, 283, 285, 308, 336, 356, 360, 363, 375 (×2), 383, 423, 439, 446, 471, 478, 485, 486, 487, 488, 538, 644, 683, 763, 779, 781 and 781 cm⁻¹. The whole spectrum's top is 847 cm⁻¹.", "On the zone's boundary, where a wave doubles the cell, the lowest mode at each point is 93 cm⁻¹ at q = (1, 0, 0), 93 cm⁻¹ at q = (1/2, 1/2, 0), 102 cm⁻¹ at q = (0, 0, 1/2), 121 cm⁻¹ at q = (1, 0, 1/2) and 123 cm⁻¹ at q = (1/2, 1/2, 1/2). The softest has 68% of its kinetic energy on Ge and 27% on O, and moves the atoms mostly along b. Here q is in the reciprocal axes of the conventional cell.", "Branches, with each element's share of their kinetic energy: 30 from 0 to 589 cm⁻¹ (43% O, 40% Li, 17% Ge); 2 from 644 to 730 cm⁻¹ (85% O, 11% Ge); 4 from 761 to 847 cm⁻¹ (85% O, 14% Ge). The widest gap between them spans 55 cm⁻¹. The lowest gap runs from 589 to 644 cm⁻¹, and the frequency of its upper edge is 1.09 times that of its lower edge.", "The mean frequency is 404 cm⁻¹. By element it is 407 for Li, 280 for Ge and 442 for O. At 298 K the root-mean-square displacement along one axis, averaged over all directions, is 0.112 Å for Li, 0.076 Å for Ge and 0.093 Å for O. No displacement here counts as a value, and each may be far off, since they rest on the longest waves, which the interpolation makes too soft.", "The zero-point energy is 75.1 meV per atom, and the vibrational free energy, with it, is 54 meV per atom at 298 K, −22 at 600 K and −176 at 1000 K. At 298 K the entropy is 16.3 and the heat capacity at constant volume 18.0 J/(K·mol of atoms), which is 72% of 3R. These leave out anharmonicity, thermal expansion and any part of the electrons or spins.", "Along (ζ, 0, 0), ζ = 0: 0 (×3), 146, 162, 231, 241, 242, 255, 275, 283, 285, 308, 336, 356, 360, 363, 375 (×2), 383, 423, 439, 446, 471, 478, 485, 486, 487, 488, 538, 644, 683, 763, 779, 781 (×2); ζ = 1/2*: 33, 57, 94, 137, 177, 206, 216, 225, 251, 265, 292, 309, 311, 322, 341, 358, 371, 373, 379, 398, 426, 441, 453, 469, 474, 477, 483, 489, 533, 544, 644, 685, 762, 781, 793, 818; ζ = 1: 93, 94, 121, 128, 181, 189, 199, 215, 231, 269, 299, 301, 316, 328, 348, 350, 369, 370, 388, 406, 433, 443, 453, 459, 473, 475, 480, 492, 548, 566, 645, 687, 763, 778, 815, 847.", "Along (0, ζ, 0), ζ = 0: as above; ζ = 1/2*: 99, 100, 117, 121, 176, 192, 193, 201, 257, 270, 302, 305, 312, 322, 341, 344, 350, 363, 375, 413, 430, 439, 448, 466, 480, 485, 490, 513, 529, 582, 647, 728, 762, 778, 804, 820; ζ = 1: 93, 94, 121, 128, 181, 189, 199, 215, 231, 269, 299, 301, 316, 328, 348, 350, 369, 370, 388, 406, 433, 443, 453, 459, 473, 475, 480, 492, 548, 566, 645, 687, 763, 778, 815, 847.", "Along (0, 0, ζ), ζ = 0: as above; ζ = 1/4: 56, 62, 100, 137, 153, 182, 188, 207, 238, 286, 291, 293, 310, 331, 352, 365, 379, 381, 383, 389, 443, 446, 468, 482, 488, 493, 494, 495, 540, 542, 689, 701, 765, 781 (×2), 782; ζ = 1/2: 102 (×2), 109 (×2), 141 (×2), 164 (×2), 267 (×2), 285 (×2), 329 (×2), 342 (×2), 380 (×2), 396 (×2), 446 (×2), 483 (×2), 499 (×2), 504 (×2), 547 (×2), 707 (×2), 775 (×2), 781 (×2)."], "on_the_method": {"caveats": ["Stability: no mode is imaginary at the wavevectors that were calculated. Between them the interpolation dips to 5i cm⁻¹ in a few modes, which is probably its own error."]}}, "run_times": {"this_calculation": ["The learned potential PET-OMAD, relaxation, and finite-displacement phonons in a supercell (192 atoms, 72 displacements): 42 s on 4 vCPUs (AMD EPYC).", "phonopy, phonon spectrum and thermal properties from given force constants (12 atoms): 3 s on 4 vCPUs (AMD EPYC).", "phonopy, phonon dispersion from given force constants (12 atoms): 2 s on 4 vCPUs (AMD EPYC).", "Together these used 3.1 vCPU-minutes."]}}